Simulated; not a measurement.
{"formula": "Sc3In", "space_group": "P6_3/mmc", "property": "orbital make-up of the electronic states", "method": {"name": "r²SCAN, with Löwdin's projections of the states", "program": "our DFT code", "known_error": "In our tests on 61 crystals, our DFT code and VASP agreed within 0.05 eV on a centre and 1 point on a share nine times in ten, but another choice of orbitals often changes a share by 10 to 60% of itself, and typically moves a centre by 0.1 eV, or by 0.3 for an early metal's d and 0.7 for a metal's p."}, "notes": ["Our DFT code projects the states on free atoms' orbitals, made orthogonal by Löwdin's method, and our own script averages over energy, so counts and shares are approximate.", "A shell's centre is the mean energy of the middle 80% of its filled states, over all its element's atoms, and its marks are the means around their 10% and 90% points. Its count includes its share of the bonds, so a formally empty shell has one too.", "Energies are from the Fermi level, and states are counted down to −17 eV. A shell may have gaps between its marks, so its centre is a mean and needn't be a level. Weight in a distant band can pull a mark far out, and the centre too.", "Densities of states are of both spins, and are converged to about 5%, except beside narrow peaks and in dips. Those at the Fermi level are averaged over about 0.1 eV, so beside a steep edge they take in its tail.", "The rest of the states lies in shells that aren't named, such as most elements' outer s, or in no orbital, as between the atoms. Most metals' empty p shells aren't projected on, so their neighbours' counts and shares take in part of that weight.", "The d shell of Sc is wide enough to take in part of the neighbours' states, so its weight in the filled states and at the Fermi level can be too high.", "These states are calculated without spin–orbit coupling, which would split In 5p.", "The remaining notes are on the crystal's structure and ground state.", "r²SCAN can give a metal moments that are too large, or that the real one lacks, and can choose the wrong order."], "caution": "The crystal's structure or ground state is in some doubt; see the notes after the results.", "structure": {"cell": {"a": 6.402, "c": 5.215}, "sites": [["Sc", "6h", 0.8307, 0.6614, 0.25], ["In", "2c", "1/3", "2/3", 0.25]], "relaxed_in": "r²SCAN", "starting_structure": "a measured one from the Crystallography Open Database"}, "values": {"filled_shells": {"Sc 3d": {"electrons_per_atom": 1.8, "centre_eV": -1.09, "lower_mark_eV": -3.2, "upper_mark_eV": -0.2}, "In 5s": {"electrons_per_atom": 1.2, "centre_eV": -5.89, "lower_mark_eV": -6.8, "upper_mark_eV": -3.6}, "In 5p": {"electrons_per_atom": 2.9, "centre_eV": -1.91, "lower_mark_eV": -3.6, "upper_mark_eV": -0.7}}, "states_at_the_fermi_level_per_eV_per_atom": 0.77, "mean_states_per_eV_per_atom_in_ranges_from_the_fermi_level": {"−1.5 to 0 eV": 0.97, "−0.3 to 0 eV": 0.79, "0 to 0.3 eV": 0.66, "0 to 1.5 eV": 1.14}, "shares_at_the_fermi_level_percent": {"Sc 3d": 88, "In 5p": 4, "the rest": 7}, "states_at_the_fermi_level_per_eV_per_atom_of_its_element": {"Sc 3d": 0.91, "In 5s": 0.007, "In 5p": 0.13}}, "ground_state": {"method": "r²SCAN", "program": "our DFT code", "energy_above_hull_meV_per_atom": 0, "magnetic_order": "ferromagnetic"}, "notes_on_the_results": {"notes": ["Within 1.5 eV of the Fermi level the density of states, per eV and atom and averaged over about 0.1 eV, is highest (2.10) at +0.90 eV. It stays above half of that from +0.53 to +1.18 eV. Within 1.5 eV of the Fermi level it is lowest (0.55) at +0.30 eV.", "The remaining notes are on the crystal's structure and ground state.", "Learned potentials relaxed some other structures of this formula and put them higher, and DFT didn't calculate them, so one may still be lower."]}, "run_times": {"this_property": ["Our DFT code, r²SCAN single point with density of states (8 atoms, 7×7×7 k-mesh, 1,872-point k-mesh for the density of states, spin-polarised): 34 s on 16 vCPUs (AMD EPYC)."]}}